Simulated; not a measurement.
{"formula": "CaTa2O6", "space_group": "P4_2/mnm", "property": "orbital make-up of the electronic states", "method": {"name": "r²SCAN, with Löwdin's projections of the states", "program": "our DFT code", "known_error": "In our tests on 61 crystals, our DFT code and VASP agreed within 0.05 eV on a centre and 1 point on a share nine times in ten, but another choice of orbitals often changes a share by 10 to 60% of itself, and typically moves a centre by 0.1 eV, or by 0.3 for an early metal's d and 0.7 for a metal's p."}, "notes": ["Our DFT code projects the states on free atoms' orbitals, made orthogonal by Löwdin's method, and our own script averages over energy, so counts and shares are approximate.", "A shell's centre is the mean energy of the middle 80% of its filled states, over all its element's atoms, and its marks are the means around their 10% and 90% points. Its count includes its share of the bonds, so a formally empty shell has one too.", "What a shell has below the lowest energy that is counted, as in the 2s bands of N, O and F, is left out, so its count can be short.", "Energies are from the valence-band top, and states are counted down to −12 eV. A shell may have gaps between its marks, so its centre is a mean and needn't be a level. Weight in a distant band can pull a mark far out, and the centre too.", "The shares of the highest filled and the lowest empty state are means over any states that are degenerate with them. Those within 0.3 eV can differ, since a flatter band nearby can outweigh that state.", "The rest of the states lies in shells that aren't named, such as most elements' outer s, or in no orbital, as between the atoms. Most metals' empty p shells aren't projected on, so their neighbours' counts and shares take in part of that weight.", "The empty d shell of Ca is projected on for the shares, and not for the counts.", "The d shell of Ca is wide enough to take in part of the neighbours' states, so its weight in the filled states can be too high.", "These states are calculated without spin–orbit coupling, which would split Ta 5d.", "The remaining notes are on the crystal's structure and ground state.", "In a wide-gap oxide of Ti, V, Nb, Ta, Mo or W, the gap in r²SCAN is typically 0 to 15% below the measured edge of absorption, by our tests."], "values": {"filled_shells": {"Ta 5d": {"electrons_per_atom": 2.3, "centre_eV": -4.05, "lower_mark_eV": -5.4, "upper_mark_eV": -2.2}, "O 2p": {"electrons_per_atom": 5.0, "centre_eV": -2.63, "lower_mark_eV": -4.9, "upper_mark_eV": -0.8}}, "shares_within_0.3_eV_of_the_valence_band_top_percent": {"O 2p": 98, "the rest": 1}, "shares_within_0.3_eV_of_the_conduction_band_bottom_percent": {"Ta 5d": 91, "O 2p": 7, "Ca 3d": 1, "the rest": 1}, "shares_of_the_highest_filled_state_percent": {"O 2p": 99}, "shares_of_the_lowest_empty_state_percent": {"Ta 5d": 91, "O 2p": 9}}, "structure": {"cell": {"a": 4.864, "c": 9.561}, "sites": [["Ca", "2a", 0, 0, 0], ["Ta", "4e", 0, 0, 0.3327], ["O", "4f", 0.3246, 0.3246, 0], ["O", "8j", 0.2874, 0.2874, 0.3084]], "relaxed_in": "r²SCAN", "starting_structure": "a guess, made by putting other elements into another crystal's structure, and relaxing or resizing it with learned potentials"}, "ground_state": {"method": "r²SCAN", "program": "our DFT code", "energy_above_hull_meV_per_atom": 75, "magnetic_order": "none"}, "notes_on_the_results": {"notes": ["The remaining notes are on the crystal's structure and ground state.", "The crystal lies 75 meV per atom above another structure of this formula, a measured one (COD 9012587) in space group Pnma."]}, "run_times": {"this_property": ["Our DFT code, r²SCAN single point with density of states, 2 runs (18 atoms, 75 k-points, 864-point k-mesh for the density of states): 16 s each on 16 vCPUs (AMD EPYC).", "Of these, the runs added for the analysis of the shells (methods run: r²SCAN) used 4.3 vCPU-minutes.", "Of these, the runs added for the analysis of the band edges (methods run: r²SCAN) used 4.3 vCPU-minutes.", "A calculation may also rest on runs that weren't added for it."]}}